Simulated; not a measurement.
{"formula": "La2NHTe", "space_group": "I-4m2", "property": "band gap", "method": {"name": "HSE06, without phonons or spin–orbit coupling, but for the values that name the coupling", "program": "dft", "known_error": "In our tests on 150 semiconductors to which it gave 1 to 4 eV, HSE06 missed the measured gap by 0.3 eV on average, and was up to about 1 eV too narrow in ionic ones."}, "notes": ["The change that spin–orbit coupling makes to the gap is from HSE06 made self-consistent with it.", "In our tests on 16 gaps under 4 eV, HSE06 with the coupling was 0.2 eV narrower than measured on average, and it can be 1 eV narrower in an ionic crystal.", "Coordinates of k are in the reciprocal axes of the conventional cell."], "values": {"band_gap_eV": 1.47, "gap_type": "direct", "valence_top_at": "zone-boundary point k = (0, 0, 1)", "conduction_bottom_at": "zone-boundary point k = (0, 0, 1)", "least_direct_gap_eV": 1.47, "band_gap_with_spin_orbit_eV": 1.19, "least_direct_gap_with_spin_orbit_eV": 1.19}, "structure": {"cell": {"a": 4.05, "c": 13.44}, "sites": [["La", "4e", 0, 0, 0.3465], ["N", "2c", 0, 0.5, 0.25], ["H", "2d", 0, 0.5, 0.75], ["Te", "2a", 0, 0, 0]], "relaxed_in": "r²SCAN", "starting_structure": "a calculated one from the Alexandria database"}, "ground_state": {"method": "r²SCAN", "program": "dft", "energy_above_hull_meV_per_atom": 0, "band_gap_eV": 1.07, "band_gap_with_spin_orbit_eV": 0.88, "magnetic_order": "none"}, "run_times": {"this_property": ["HSE06 single point with band energies (5 atoms, 147 k-points, bands at 5 k-points): 14 s on 16 vCPUs (AMD EPYC).", "HSE06 single point (5 atoms, 32 k-points): 5 s on 16 vCPUs (Intel Xeon).", "HSE06+SOC single point (5 atoms, 32 k-points): 16 s on 16 vCPUs (AMD EPYC).", "Together these used 9.3 vCPU-minutes."]}}